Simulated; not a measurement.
{"formula": "FeSO4", "space_group": "Cmcm", "property": "lattice thermal conductivity", "of": {"temperature_K": 300}, "method": {"name": "the phonons' Boltzmann equation with three-phonon, four-phonon and isotope scattering but none by spins, and wave-like tunnelling between branches, on forces from r²SCAN+U", "program": "The DFT code, phono3py 4.13 and FourPhonon 1.3, with our own scripts for the force constants", "known_error": "In our test of r²SCAN near 300 K on 44 crystals that are bonded in three dimensions, it lay typically 13% above single crystals' measured values and 50% above polycrystals', and one in ten was off by a factor of 2. None of those was a metal or a magnet, or held hydrogen."}, "notes": ["The crystal is taken as perfectly ordered, and any mixing of its elements on one kind of site, as in a solid solution, would usually lower the conductivity, and greatly if their masses differ widely.", "The conductivity is a mean over directions, for the perfect lattice as it is at 0 K, whether or not that survives to this temperature.", "The force constants were fitted to the forces in 58 randomly displaced supercells, with Born charges found by perturbation theory with PBEsol+U, on the crystal as relaxed in that, with a U of 3.5 eV on Fe.", "The forces are those of the antiferromagnetic state that was calculated, at 0 K. Heat that the spins carry is left out, and so is their scattering of phonons. That scattering would lower the lattice's part, above all where the spins are disordered. In our test at 300 K, MnF₂, MnO and MnTe, and NiO and Fe₂O₃ with a U, came out at 0.7 to 1.4 times their measured conductivities, but Cr₂O₃ at 3.4 times.", "The strongest bonds set the cubic forces' share, which says little of a loosely held atom.", "The carriers' medians are weighted by the heat that each mode carries, and that of the free path needn't be the product of the other two. These medians follow whichever modes still carry the heat, so more scattering can raise them.", "Branches are counted from the lowest at each wavevector.", "The phonons' mesh has 630 wavevectors, and a listed mode's share of the heat is that of all its equivalent wavevectors together. The modes nearest Γ also stand for the longer waves that the mesh misses, so their shares, and those of the lowest frequencies, depend on the mesh.", "Tunnelling between branches is in the conductivity, and is left out of the shares of the heat and of the medians.", "The grains' walls are taken to scatter every phonon. The values by axis within one grain have the bulk crystal's tunnelling.", "An element's sites are numbered in the order in which the structure lists them.", "The heat capacity and the diffusivity too are the vibrations' alone.", "Wavevectors q are in the reciprocal axes of the conventional cell.", "The remaining notes are on the crystal's structure and ground state.", "In our tests on oxides, the gap in r²SCAN with a U missed measured ones by 0.5 eV on average, and was about as often too wide as too narrow.", "r²SCAN+U can choose the wrong magnetic order, or give one to a crystal that really has none."], "values": {"conductivity_W_per_m_K": 5.6, "conductivity_by_axis_W_per_m_K": {"a": 6.8, "b": 5.0, "c": 4.9}, "isotopically_pure_conductivity_W_per_m_K": 5.6, "conductivity_in_100_nm_grains_W_per_m_K": 4.4, "conductivity_by_axis_within_one_100_nm_grain_W_per_m_K": {"a": 5.5, "b": 3.5, "c": 4.1}, "frequency_below_which_heat_is_carried_in_100_nm_grains_cm-1": {"50%": 97, "90%": 200}, "percent_of_heat_by_the_lowest_three_branches_in_100_nm_grains": 64, "lattice_thermal_diffusivity_mm2_per_s": 2.4, "isochoric_heat_capacity_MJ_per_m3_K": 2.33, "heat_carriers": {"median_free_path_nm": 15, "median_speed_km_per_s": 2.9, "median_lifetime_ps": 5.0, "percent_of_heat_capacity_that_carries_half_the_heat": 2.4}, "frequency_below_which_heat_is_carried_cm-1": {"50%": 86, "90%": 185}, "percent_of_heat_by_frequency_cm-1": {"0 to 50": 27, "50 to 75": 17, "75 to 100": 17, "100 to 125": 14, "125 to 150": 7, "150 to 175": 7, "175 to 200": 4, "200 to 225": 2, "225 to 250": 2, "over 250": 4}, "percent_of_heat_by_branch": {"1": 29, "2": 18, "3": 24, "4": 5, "5": 4, "6": 3, "7 to 36": 17}, "modes_that_carry_the_most_heat": [{"branch": 3, "at": "q = (0, 1/5, 0)", "equivalent_wavevectors": 2, "frequency_cm-1": 47, "speed_km_per_s": 5.5, "lifetime_ps": 37, "percent_of_heat": 4.2}, {"branch": 1, "at": "q = (1/9, 0, 1/7)", "equivalent_wavevectors": 4, "frequency_cm-1": 28, "speed_km_per_s": 2.9, "lifetime_ps": 55, "percent_of_heat": 2.5}, {"branch": 3, "at": "q = (1/9, 0, 0)", "equivalent_wavevectors": 2, "frequency_cm-1": 49, "speed_km_per_s": 6.8, "lifetime_ps": 14, "percent_of_heat": 1.9}, {"branch": 1, "at": "q = (1/9, 1/5, 1/7)", "equivalent_wavevectors": 8, "frequency_cm-1": 38, "speed_km_per_s": 3.3, "lifetime_ps": 17, "percent_of_heat": 1.8}, {"branch": 1, "at": "q = (1/9, 1/5, 0)", "equivalent_wavevectors": 4, "frequency_cm-1": 37, "speed_km_per_s": 3.2, "lifetime_ps": 30, "percent_of_heat": 1.8}, {"branch": 3, "at": "q = (1/9, 1/5, 0)", "equivalent_wavevectors": 4, "frequency_cm-1": 66, "speed_km_per_s": 5.9, "lifetime_ps": 8.7, "percent_of_heat": 1.8}, {"branch": 3, "at": "q = (0, 0, 1/7)", "equivalent_wavevectors": 2, "frequency_cm-1": 34, "speed_km_per_s": 4.6, "lifetime_ps": 22, "percent_of_heat": 1.5}, {"branch": 1, "at": "q = (0, 1/5, 1/7)", "equivalent_wavevectors": 4, "frequency_cm-1": 31, "speed_km_per_s": 3.0, "lifetime_ps": 26, "percent_of_heat": 1.4}], "heat_capacity_weighted_anharmonic_linewidth_percent_of_frequency": 2.1, "cubic_forces_at_classical_thermal_displacements_percent_of_harmonic": 13, "four_phonon_percent_of_heat_carrying_phonons_scattering": 11, "tunnelling_percent_of_conductivity": 5}, "structure": {"cell": {"a": 5.274, "b": 8.015, "c": 6.606}, "sites": [["Fe", "4a", 0, 0, 0], ["S", "4c", 0, 0.349, 0.25], ["O", "8f", 0, 0.2483, 0.0651], ["O", "8g", 0.2312, 0.4571, 0.25]], "relaxed_in": "r²SCAN+U (U = 2.5 eV on Fe)", "starting_structure": "a calculated one from the Materials Project"}, "ground_state": {"method": "r²SCAN+U", "program": "dft", "energy_above_hull_meV_per_atom": 0, "magnetic_order": "antiferromagnetic"}, "notes_on_the_results": {"notes": ["The conductivity would be 14% higher without four-phonon scattering, and 1% higher in the relaxation-time approximation.", "Our own correction for the longest sound waves, which phono3py's mesh samples poorly, gives 11% of the conductivity.", "Tunnelling isn't calculated again for the mean values without four-phonon scattering, with one isotope of each element and in grains, but is held at 0.28 W/(m K).", "By the fitted force constants, the lowest optical mode at Γ is 128 cm⁻¹, with 87% of its kinetic energy on O (46% on O2 and 41% on O1) and 12% on Fe; and the lowest mode of the waves that double the cell, at q = (1/2, 1/2, 0), is 82 cm⁻¹, moving the atoms mostly along b, with 41% of its kinetic energy on Fe, 40% on O (21% on O1 and 19% on O2) and 19% on S.", "A separate calculation of its harmonic spectrum, by frozen waves, found no imaginary mode at its own wavevectors."]}, "run_times": {"this_property": ["Drawing of randomly displaced supercells: 2 s on 4 vCPUs (Intel Xeon).", "r²SCAN+U single point, 62 runs (spin-polarised): from 26 s (72 atoms, 4 k-points) to 5.0 min (120 atoms, 2×2×2 k-mesh) on 16 vCPUs (AMD EPYC), summing to 74 min.", "PBEsol+U single point, 4 runs (24 atoms, spin-polarised): from 9 s (24 k-points, light settings) to 41 s (36 k-points) on 4 vCPUs, summing to 72 s.", "PBEsol+U single point (24 atoms, 144 k-points, spin-polarised): 12 s on 16 vCPUs (AMD EPYC).", "PBEsol+U search for the lowest filling of the orbitals, 2 runs (24 atoms, 12 k-points, spin-polarised, light settings): 17 to 22 s each on 4 vCPUs.", "PBEsol+U relaxation (24 atoms, 36 k-points, spin-polarised, 6 steps): 12 s on 16 vCPUs (AMD EPYC).", "PBEsol+U single point with band energies, 2 runs (24 atoms, 144 k-points, spin-polarised): 11 s (bands at 15 k-points) and 33 s (bands at 72 k-points) on 16 vCPUs.", "PBEsol+U DFPT permittivity and Born charges with their ground state (24 atoms, 36 k-points, spin-polarised): 2.4 min on 16 vCPUs (AMD EPYC).", "phono3py and FourPhonon, phonon Boltzmann transport with three-phonon scattering and randomly sampled four-phonon processes, after a fit of force constants to given forces (12 atoms, 630 three-phonon q-points): 3.2 min on 16 vCPUs (Intel Xeon).", "Together these used 22 vCPU-hours."]}}